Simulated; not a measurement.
{"formula": "DyMo6S8", "space_group": "R-3", "property": "surface energy and work function", "of": {"face": "(1 0 -1 1)", "termination": "half a plane of Dy, with S at 0.82 Å beneath it as cut"}, "method": {"name": "r²SCAN on a slab", "program": "our DFT code", "known_error": "In our r²SCAN tests, work functions were 0.2 eV too low on average and up to 0.7 (37 faces of 16 crystals), and five elements' mean surface energies within 21% of measurement; compounds' are untested."}, "notes": ["The surface stress is rough: in our test on one face of a metal, it went from 0.8 to 1.9 N/m with the mesh and the thickness.", "The cut leaves half of one plane on each side, and a face that ends in a whole plane can have very different values.", "The cut breaks 9.5 Dy–S (2.70 to 2.99 Å), 4.8 Mo–S (2.59 Å) and 2.4 Mo–Mo (3.21 Å) bonds per nm², for the two new faces together.", "The slab is bare and stoichiometric. A learned potential (PET-OMat) chose its cut and starting positions, from which r²SCAN relaxed it, with its middle held. A reconstruction may have been missed, and no other thickness was tried.", "The remaining notes are on the crystal's structure and ground state.", "Dy is calculated as trivalent, with its 4f electrons held in the core, so their moment and levels are left out. Its PAW file is pslibrary's, regenerated with an added f projector that was set by agreement with VASP."], "caution": "Some of these results are doubtful; see the notes after them.", "values": {"surface_energy_J_per_m2": 0.63, "work_function_eV": 4.81, "tensile_surface_stress_averaged_over_directions_N_per_m": -2.3, "outer_atoms_move_out_from_slab_middle_A": {"Dy": -1.74}}, "structure": {"cell": {"a": 9.125, "c": 11.322}, "sites": [["Dy", "3a", 0, 0, 0], ["Mo", "18f", 0.0179, 0.1757, 0.4024], ["S", "6c", 0, 0, 0.2383], ["S", "18f", 0.0022, 0.6221, 0.7489]], "relaxed_in": "r²SCAN", "starting_structure": "a calculated one from the Materials Project", "slab": {"atoms": 60, "thickness_A": 13.0, "surface_cell": {"a": 6.48, "b": 12.96, "gamma": 89.5}}}, "ground_state": {"method": "r²SCAN", "program": "our DFT code", "energy_above_hull_meV_per_atom": 0, "magnetic_order_without_4f_moments": "none"}, "notes_on_the_results": {"notes": ["Relaxing forms new Dy–S bonds of 2.66 Å in place of severed ones.", "It moves Dy atoms by up to 1.8 Å, so the values are of a face that has rearranged, and may no longer end as it was cut.", "The remaining notes are on the crystal's structure and ground state.", "The ground state's Fermi level lies about 0.2 eV below a gap of about 1.1 eV, with 1 hole between them for every 15 atoms."]}, "run_times": {"this_property": ["The learned potential PET-OMat, first guess at the structure, which DFT may not use (15 atoms): 7 s on 4 vCPUs (Intel Xeon).", "The learned potential PET-OMat, screening and relaxations of candidate slabs, 3 runs (at most 112 atoms): from 79 s (1 face) to 5.8 min (15 faces) on 16 vCPUs, summing to 9.1 min.", "Our DFT code, r²SCAN relaxation in a fixed cell, 3 runs (cell with vacuum): from 78 s (45 atoms, 24 k-points, 6 steps) to 2.3 min (60 atoms, 18 k-points, 7 steps) on 16 vCPUs (Intel Xeon), summing to 5.3 min.", "Our DFT code, r²SCAN single point, 6 runs: from 31 s (15 atoms, 810 k-points) to 2.6 min (60 atoms, 45 k-points, cell with vacuum) on 16 vCPUs, summing to 8.0 min.", "Together these used 6.0 vCPU-hours.", "These runs were for 3 cuts of its faces together."]}}